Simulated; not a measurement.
{"property": "capture of carriers at a defect's level", "host": "4H-SiC", "formula": "SiC", "space_group": "P6_3mc", "defect": "an interstitial F next to an interstitial F", "symbol": "F_i–F_i", "level": "(0/-1)", "method": "Every value is calculated by DFT, and not measured, in our plane-wave PAW DFT code. Each is under its method's name: the screened hybrid HSE06; DD-r²SCAN, which is r²SCAN with a share of 1/ε∞ = 0.151 of unscreened exact exchange; the middle-range hybrid HISS; or plain r²SCAN, whose gap is too narrow. The cell has 160 sites, on r²SCAN's lattice, with a shifted 2×2×2 k-mesh and smooth cutoffs centred on 510 eV (HSE06 and HISS) and 570 eV (DD-r²SCAN and r²SCAN). Each charge's start came from a search of many sites, shapes and spins in r²SCAN and HSE06, on an earlier build. HSE06 relaxed those starts. To find two states that a downhill path joins, one charge's structure is then given the other charge and relaxed. Each method relaxed both states at those spins, and followed each along the line through the minima, with closed shells kept unpolarised. Lower electronic states were searched for at both minima's structures, and not at the other points. The points take a looser SCF tolerance than the default, which moved a test's energy by under 0.2 meV. Where the carrier leaves its orbital on the defect, the difference of the two curves is extended as a straight line. Levels have Kumagai and Oba's correction (Phys. Rev. B 89, 195205), and count from that method's own band edges. The ions beyond the cell are added, as a second vibration that a point charge displaces, to the relaxation energies, Huang–Rhys factors, light, barriers and cross-sections. Cross-sections follow Alkauskas, Yan and Van de Walle (Phys. Rev. B 90, 075202), on each method's anharmonic curves. All take HSE06's electron–phonon coupling with the bands within 26 meV of the edge, uncorrected for the cell's charge, and a point charge's Sommerfeld factor at HSE06's harmonic mean mass. That analysis is by our own code. There is no spin–orbit coupling, dispersion term, vibrational entropy or narrowing of the gap by vibrations.", "lab_check": {"result": "This kind missed most of the marks that were set before it was compared with measurements. Only its levels passed. The figures are HSE06's, mostly for Si, Ge and GaN, and no gate oxide or silicon nitride was checked.", "levels": "Passed in HSE06 and DD-r²SCAN, and missed in the other two. 55 of 57 were found, and missed by 0.13 eV on average (10% of the gap), and by up to 0.67. DD-r²SCAN's missed by 0.13, HISS's by 0.18 and r²SCAN's by 0.28. Differences within a host missed by 0.14 eV, which is 90% of their mean size, though those over 0.2 eV had the right sign in 93% of pairs. The only three in oxides (Ga₂O₃ and ZnO) were all about 0.4 eV too shallow (34 to 71% of their depth). HSE06's gaps of GaN and AlN are 8% too narrow, and the other hybrids' 5 to 16% too wide. Oxides' gaps may be further off.", "relaxation_energies": "Missed. 20 were too large by 0.17 eV on average (53% of the measured mean), as an offset and not a factor, and the other hybrids' were larger still. In GaN about 0.07 eV of that comes from how the measured ones are defined. Changes within a host were good to 28%, and those over 0.1 eV had the right sign in 96% of pairs. Ten phonon energies were 37% too low, largely as they leave out the ions beyond the cell.", "light": "Missed. All 16 energies were too low, by 0.45 eV on average (17%; DD-r²SCAN's missed by 12% and HISS's by 11%) and by up to 1.3 in ZnO, though changes over 0.2 eV within a host all had the right sign. Ten widths in GaN were within 11% on average, but their order was unreliable.", "cross_sections": "Missed badly. 30 of 44 got a value. The 16 that release under three times their relaxation energy were off by a median factor of 10, and by up to 10⁵. The other 14 were off by a median factor of about 6,000, and by up to 10¹⁰ or more, nearly all too low, as were all 7 at attractive centres.", "barriers": "Missed. The cross-sections' own had a value for only 11, which missed by 0.02 eV on average, or as much as their size. Of the 16 classical barriers on the curves, 8 were under 0.1 eV, and the rest were 0.12 to 2.3 eV. So a high barrier or a small cross-section here doesn't show that the real capture is slow."}, "known_error": "A random sample, of 69 levels of 25 defects, was repeated in HSE06 in a cell about twice as large, at one k-point. In gaps over 2 eV the levels moved by 0.3% of the gap on average, the relaxation energies by 1.5% of their mean and the barriers by 5% of theirs. In narrower gaps those were 1.3%, 7% and 27%, the last mostly in a few cases. Cross-sections typically moved under twofold, but at worst by over 10⁵ (in Ge). By the later, fuller set of those repeats, about one in nine distances between the minima, and one in seven Huang–Rhys factors, moved by 10% or more. Searching 26 crossings in all coordinates changed their barriers by about 20% of their mean, and lowered 5 by over 0.1 eV. In a small cell, VASP's HSE06 repeated 172 sums of the two relaxation energies to 0.3% of their mean in the wider gaps, and to 0.5% in the narrower. In one more it ended in another electronic state, and was 55% higher. A barrier that rests on an extended curve is rough. Searching 61 defects again, with three times the random moves, found a lower state at 7 of their 183 stable charges (4%).", "definitions": "Q is the mass-weighted distance along the straight line from the higher charge's minimum (x = 0) to the lower's (x = 1). A charge's relaxation energy is its energy at the other's structure above its own minimum. Its phonon energy is from the cell's curvature along Q about that minimum, and its Huang–Rhys factor counts the phonons in its relaxation. A barrier on the curves is the least classical energy at which the two states meet, with the carrier at its band's edge. Tunnelling or a crossing off the line can make a real activation energy far lower, and a repulsive centre's field adds to it. Marcus's is (released − λ)²/4λ, for the mean relaxation energy λ, where the two are within twofold. A capture is inverted if it releases more than the final charge's relaxation energy. Light's energies are vertical ones, between the level and that band's edge. They're given where they lie in the gap and both charges keep the carrier on the defect, and don't show that it glows. A width is at half height, for a Gaussian. It takes one vibration along the line for all those in the cell, and so is narrower than they would give wherever soft and stiff ones both take part. A cross-section is for direct capture by many phonons alone, into one final structure, and is the coefficient over √(3kT/m), with the density-of-states mass. It leaves out capture through excited or hydrogen-like states, other vibrations, Auger capture and light, so a real one can be far larger. The carrier is taken to be in its band, though many oxides trap holes by themselves. A host's atom between the sites, with an empty site beside it, has sometimes just swung aside by about 1 Å, with its bonds whole. A small v is a vacancy.", "notes_with_values_in_HSE06_unless_they_name_another_method": ["Some of these results are doubtful; see the notes after them."], "band_gap_eV": {"HSE06": 3.14, "DD-r²SCAN": 3.5, "HISS": 3.68, "r²SCAN": 2.61}, "level_above_valence_band_eV": {"HSE06": 1.9, "DD-r²SCAN": 1.87, "HISS": 2.18, "r²SCAN": 1.35}, "distance_between_the_minima_u½Å": {"HSE06": 5.31, "DD-r²SCAN": 5.3, "HISS": 5.29, "r²SCAN": 5.43}, "longest_move_of_an_atom_Å": {"HSE06": 1.15, "DD-r²SCAN": 1.15, "HISS": 1.15, "r²SCAN": 1.18}, "part_of_each_relaxation_energy_from_ions_beyond_the_cell_eV": 0.09, "states": [{"charge": 0, "net_spin_μB": 0, "structure_in_HSE06": "One F lies between the sites, with 3 Si at 1.81 to 2.07 Å, 1 F at 2.09 Å and 5 C at 2.30 to 2.34 Å. One F lies between the sites, with 1 C at 1.51 Å and 1 Si at 1.69 Å. Those two atoms are 2.09 Å apart. Of the host's other atoms, these have drawn apart: Si–C from 1.90 to 2.94 Å.", "relaxation_energy_eV": {"HSE06": 0.97, "DD-r²SCAN": 0.92, "HISS": 1.12, "r²SCAN": 0.75}, "phonon_energy_meV": {"HSE06": 32, "DD-r²SCAN": 31, "HISS": 33, "r²SCAN": 30}, "Huang_Rhys_factor": {"HSE06": 29.0, "DD-r²SCAN": 27.0, "HISS": 32.0, "r²SCAN": 23.0}}, {"charge": -1, "net_spin_μB": 1, "structure_in_HSE06": "One F lies between the sites, with 2 Si at 1.69 to 2.18 Å and 1 C at 2.21 Å. One F lies between the sites, with 2 Si at 1.70 to 2.19 Å and 1 C at 2.21 Å. Those two atoms are 2.22 Å apart. Of the host's other atoms, these have drawn apart: Si–C from 1.90 to 2.94 Å.", "relaxation_is_a_rough_one_from_an_extended_curve_in": "HSE06, DD-r²SCAN, HISS and r²SCAN", "relaxation_energy_eV": {"HSE06": 2.69, "DD-r²SCAN": 2.62, "HISS": 2.93, "r²SCAN": 2.18}, "phonon_energy_meV": {"HSE06": 41, "DD-r²SCAN": 41, "HISS": 42, "r²SCAN": 41}, "Huang_Rhys_factor": {"HSE06": 64.0, "DD-r²SCAN": 62.0, "HISS": 69.0, "r²SCAN": 52.0}}], "electron_capture": {"reaction": "F_i–F_i(0) + e⁻ → F_i–F_i(-1)", "centre": "neutral", "energy_released_eV": {"HSE06": 1.24, "DD-r²SCAN": 1.63, "HISS": 1.5, "r²SCAN": 1.26}, "barrier_rests_on_an_extended_curve_in": "HSE06 and DD-r²SCAN", "absorbed_light_that_frees_the_carrier_eV": {"HSE06": 2.2, "DD-r²SCAN": 2.55, "HISS": 2.62, "r²SCAN": 2.01}, "direct_multiphonon_cross_section_at_300_K_cm²": {"HSE06": 9e-20, "DD-r²SCAN": 9.3e-18, "HISS": 1.1e-19, "r²SCAN": 1e-18}, "its_range_among_the_hybrids_in_decades": 2.0, "in_HSE06": {"coupling_eV_per_u½Å": 0.02, "coupling_taken_at": "F_i–F_i(-1)", "Sommerfeld_factor_at_300_K": 1.0, "coefficient_at_300_K_cm³_per_s": 1.8e-12, "cross_section_cm²": {"150 K": 2.1e-23, "450 K": 2.1e-18}, "its_activation_energy_near_300_K_eV": 0.24}}, "hole_capture": {"reaction": "F_i–F_i(-1) + h⁺ → F_i–F_i(0)", "centre": "attractive", "energy_released_eV": {"HSE06": 1.9, "DD-r²SCAN": 1.87, "HISS": 2.18, "r²SCAN": 1.35}, "barrier_on_the_curves_eV": {"HSE06": "not found, as the level stops moving", "DD-r²SCAN": "not found, as the level stops moving", "HISS": "not found, as the level stops moving"}, "emitted_light_eV": {"HSE06": 0.94, "DD-r²SCAN": 0.95, "HISS": 1.06, "r²SCAN": 0.6}, "its_width_at_0_K_eV": {"HSE06": 0.29, "DD-r²SCAN": 0.29, "HISS": 0.3, "r²SCAN": 0.28}, "doubts_on_the_cross_section": "In r²SCAN the curves cross close to the minimum at which the coupling was taken, where a coupling that is linear in the move vanishes, so the cross-section may be off tenfold or more, mostly by being too small. An attractive centre often captures much faster through its hydrogen-like states.", "direct_multiphonon_cross_section_at_300_K_cm²": {"r²SCAN": 8.9e-19}, "in_HSE06": {"coupling_eV_per_u½Å": 0.0066, "coupling_taken_at": "F_i–F_i(-1)", "Sommerfeld_factor_at_300_K": 13.0}}, "agreement_between_methods": {"the_level_lies": {"in the gap's upper half": "HSE06, DD-r²SCAN, HISS and r²SCAN"}, "the_electron's_capture_is": {"not inverted": "HSE06, DD-r²SCAN, HISS and r²SCAN"}, "the_hole's_capture_is": {"inverted": "HSE06, DD-r²SCAN, HISS and r²SCAN"}, "range_of_λ_among_the_hybrids_as_percent_of_its_mean": 14}, "atoms_in_HSE06": {"orbital_that_takes_the_carrier": "By Löwdin's projections at x = 0.5 and one k-point, which can make like atoms differ, it has 62% on C1 (mostly p) and 10% on F2 (mostly p), and 6% on the half of the atoms that is furthest from the defect.", "bonds_and_near_distances_that_change_most_Å_from_0_to_-1": ["C1–F2 1.512 → 2.206", "Si3–F1 2.071 → 2.237", "Si1–F1 1.811 → 1.695", "Si2–F1 2.068 → 2.183", "Si5–C1 1.890 → 1.815", "C1–Si4 1.882 → 1.815"], "columns": "atom | place at x = 0, in Å from the defect's middle | move to x = 1, in Å | moments at x = 0 and 1, in μB | Bader charges likewise", "nearest_atoms": ["F1 | -0.90 -0.50 -0.17 | 0.16 0.07 0.07 | 0.00 0.04 | -0.94 -0.93", "F2 | 0.90 0.50 0.17 | -0.52 0.99 -0.27 | 0.00 0.04 | -0.81 -0.94", "C1 | 0.40 0.24 1.57 | 0.01 -0.05 0.10 | 0.00 0.56 | -1.57 -2.19", "Si1 | 0.28 0.18 -1.36 | 0.01 0.08 0.10 | 0.00 0.01 | 2.98 2.99", "Si2 | -1.16 -2.42 -0.90 | 0.02 0.00 0.00 | 0.00 0.00 | 2.87 2.85", "Si3 | -2.69 0.23 -0.91 | -0.01 0.00 -0.02 | 0.00 0.00 | 2.86 2.85", "Si4 | 2.01 1.17 1.85 | -0.05 -0.04 -0.11 | 0.00 0.05 | 2.89 2.88", "C2 | 1.93 1.12 -1.71 | 0.05 -0.05 0.03 | 0.00 0.00 | -2.81 -2.83", "C3 | -1.22 1.20 -1.71 | -0.07 -0.03 -0.06 | 0.00 0.00 | -2.85 -2.83", "C4 | 0.41 -1.64 -1.71 | 0.01 0.03 0.03 | 0.00 0.00 | -2.85 -2.83", "C5 | -2.76 0.25 1.02 | 0.03 -0.01 -0.01 | 0.00 0.00 | -2.80 -2.80", "C6 | -1.18 -2.50 1.03 | 0.01 0.00 -0.01 | 0.00 0.00 | -2.81 -2.81", "Si5 | 0.35 -1.64 1.74 | 0.02 0.02 0.00 | 0.00 0.05 | 2.87 2.88"]}, "curves_in_HSE06": {"columns": "x | Q in u½Å | the cell's energy in eV above its own minimum, of F_i–F_i(0) | of F_i–F_i(-1). Brackets mark a point that the curve leaves out, as one charge's electrons are changing their state there or before it, and a dash one that wasn't obtained.", "points": ["-0.80 | -4.24 | 2.613 | (4.025)", "-0.59 | -3.12 | 1.400 | (2.905)", "-0.39 | -2.07 | 0.607 | (2.162)", "-0.21 | -1.12 | 0.171 | (1.750)", "0.00 | 0.00 | 0.000 | (1.590)", "0.10 | 0.53 | 0.033 | (1.618)", "0.20 | 1.06 | 0.120 | (1.668)", "0.30 | 1.59 | 0.238 | (1.587)", "0.40 | 2.12 | 0.362 | 1.350", "0.50 | 2.66 | 0.471 | 1.046", "0.60 | 3.19 | 0.555 | 0.732", "0.70 | 3.72 | 0.617 | 0.444", "0.80 | 4.25 | 0.674 | 0.210", "0.90 | 4.78 | 0.751 | 0.055", "1.00 | 5.31 | 0.878 | 0.000", "1.16 | 6.17 | 1.246 | 0.156", "1.31 | 6.97 | 1.842 | 0.618", "1.46 | 7.77 | 2.752 | 1.443", "1.60 | 8.50 | 4.042 | 2.685"]}, "host_crystal": {"primitive_cell_Å": ["3.0779 0.0000 0.0000", "-1.5390 2.6655 0.0000", "0.0000 0.0000 10.0772"], "supercell_matrix": [[0, 4, 0], [2, -1, -1], [-5, -2, 0]], "nearest_image_Å": 12.3, "means_over_directions_in_r²SCAN": {"optical_permittivity": 6.64, "static_permittivity": 10.0, "mean_longitudinal_optical_phonon_meV": 121}, "masses_of_one_band_and_valley_in_HSE06": {"electron": {"density_of_states": 0.35, "harmonic_mean": 0.34}, "hole": {"density_of_states": 1.6, "harmonic_mean": 0.68}}}, "notes_on_the_results": {"notes_with_values_in_HSE06_unless_they_name_another_method": ["This F_i–F_i(0) lies 0.11 eV above the lowest that was found at that charge, and so is metastable. The level between the two charges' lowest states is at 2.01 eV from the valence band's edge.", "F_i–F_i(-1) is never the lowest charge (a negative U), by at least 0.00 eV: 0 and -2 are equal at 2.01 eV from the valence band's edge.", "In HSE06, DD-r²SCAN and HISS the level stops moving along the line before it reaches the valence band. An excited state, which an extended curve may follow, or other motions could still take it there, so this doesn't show that holes are captured slowly.", "In HSE06 the curves leave out one or more points at or between the minima, from where the energy or slope breaks from their trend, so barriers beyond that are less sure.", "In HSE06, DD-r²SCAN, HISS and r²SCAN an atom moves by over 0.6 Å, so one straight vibration describes the change only roughly."]}, "run_times": ["HSE06 relaxation and search for lower electronic states in our DFT code, 4 runs (162 atoms): 25 to 50 s each on one H100.", "HSE06 in our DFT code: both charges' relaxations, the points of both curves, and the searches for lower electronic states (162 atoms): 302 s on one H100.", "HSE06 relaxation of the perfect supercell, and band edges in the primitive cell, in our DFT code (160 atoms): 17 s on one H200.", "HSE06 electron–phonon couplings with the band edges in our DFT code (162 atoms): 94 s on one H100.", "DD-r²SCAN in our DFT code: both charges' relaxations, the points of both curves, and the searches for lower electronic states (162 atoms): 451 s on one H100.", "DD-r²SCAN relaxation of the perfect supercell, and band edges in the primitive cell, in our DFT code (160 atoms): 17 s on one H200.", "HISS in our DFT code: both charges' relaxations, the points of both curves, and the searches for lower electronic states (162 atoms): 398 s on one H100.", "HISS relaxation of the perfect supercell, and band edges in the primitive cell, in our DFT code (160 atoms): 24 s on one H200.", "r²SCAN in our DFT code: both charges' relaxations, the points of both curves, and the searches for lower electronic states (162 atoms): 1,970 s on 32 vCPUs (AMD EPYC 9755).", "r²SCAN relaxation of the perfect supercell, and band edges in the primitive cell, in our DFT code (160 atoms): 28 s on 32 vCPUs (AMD EPYC)."]}